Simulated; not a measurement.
{"material": "amorphous Hf₀.₈P₀.₂O₁.₈N₀.₂ on monolayer MoS₂", "family": "amorphous insulators on monolayer channels", "design": {"channel": "MoS2", "host": "Hf", "guest": "P", "share": 0.2, "nitrogen": 0.1}, "what": "one cell of amorphous Hf₀.₈P₀.₂O₁.₈N₀.₂", "formula": "Hf28N7O63P7", "method": "Quenched from the melt with the learned potential PET-MAD, which also gave the vibrations, and relaxed with its cell in r²SCAN (our DFT code). The gap with vibrations is from one snapshot, so its difference from the gap at rest is noisy. A gap is at Γ. It passes over one filled level for every 20 anions, and up to as many empty ones that are spread over fewer than ten atoms. The optical permittivity is from r²SCAN in VASP.", "check_against_measurements": {"summary": "This method failed its check, against 20 barriers for holes by photoemission on MoS₂ and WS₂ of one or more layers. A change of insulator was 1.31 eV off (root mean square), where 0.5 was allowed and predicting no change gives 1.28. The values were 1.0 eV off, and the worst, one each of TiO₂ and ZnO, 2.5 eV. Three changes of channel on silica were 0.95 eV off, against 0.57. Six conduction edges by internal photoemission were from 0.4 eV too low to 1.4 eV too high. These figures are from before hydrogen was tethered to the anions in the melt. The channel's gap, which the barrier for electrons subtracts, is unchecked, as are the density, the permittivity and the bonds.", "properties": {}}, "caveats": ["By our own rule, a cell is partly crystallised if its cations' strongest Bragg peak is over half a perfect crystal's. Glassy ones have 0.15 to 0.4 of it, and some lie between.", "The hybrid's gaps of these glasses can miss those of real films by about 2 eV either way. Silica's is 9.9 eV against a measured 8.9 (Afanas'ev and Stesmans, 2000)."], "quench_ps": 13.8, "partly_crystallised": false, "density_g_cm3": 6.641, "optical_permittivity_zz": 3.42, "gap_ev": {"r2scan": 4.537, "hse06": 5.575, "dielectric_dependent_pbe0": 6.731, "dielectric_dependent_pbe0_with_vibrations": 6.427}, "cations": {"Hf": {"anions_around": 5.929, "median_bond_angstrom": 2.1}, "P": {"anions_around": 4.0, "median_bond_angstrom": 1.552}}, "largest_force_left_ev_angstrom": 0.054, "structure_from_learned_potential": {"lattice_angstrom": [[11.649, 0.0, 0.0], [0.0, 11.649, 0.0], [0.0, 0.0, 11.649]], "sites_fractional": [["Hf", 0.7588, 0.7667, 0.2248], ["O", 0.7961, 0.4891, 0.7943], ["O", 0.4489, 0.3555, 0.8072], ["Hf", 0.2001, 0.2088, 0.5406], ["O", 0.9018, 0.8864, 0.9334], ["O", 0.256, 0.1385, 0.1984], ["O", 0.5542, 0.2851, 0.4844], ["O", 0.7657, 0.2493, 0.4494], ["O", 0.8104, 0.5978, 0.2809], ["O", 0.2373, 0.5726, 0.5391], ["O", 0.6453, 0.2294, 0.1316], ["O", 0.7005, 0.4079, 0.2618], ["O", 0.4679, 0.265, 0.2784], ["O", 0.5354, 0.5855, 0.8606], ["P", 0.4764, 0.6237, 0.3389], ["Hf", 0.3941, 0.0827, 0.274], ["P", 0.6087, 0.1172, 0.0657], ["O", 0.7622, 0.7072, 0.8876], ["Hf", 0.6872, 0.3704, 0.5707], ["Hf", 0.0203, 0.5839, 0.1804], ["N", 0.8678, 0.0354, 0.4729], ["Hf", 0.64, 0.2297, 0.3268], ["Hf", 0.1638, 0.599, 0.9101], ["O", 0.2659, 0.0377, 0.9502], ["O", 0.2308, 0.3492, 0.4329], ["O", 0.3705, 0.2929, 0.6052], ["O", 0.9993, 0.0384, 0.0562], ["Hf", 0.4028, 0.3416, 0.4143], ["N", 0.338, 0.9197, 0.3343], ["O", 0.3797, 0.6832, 0.6572], ["O", 0.3731, 0.6673, 0.269], ["O", 0.8761, 0.8921, 0.1916], ["Hf", 0.704, 0.9963, 0.4382], ["Hf", 0.9491, 0.451, 0.724], ["O", 0.7377, 0.089, 0.2898], ["P", 0.1658, 0.3134, 0.8569], ["O", 0.3202, 0.6861, 0.9141], ["N", 0.2518, 0.2367, 0.7712], ["O", 0.1704, 0.9213, 0.112], ["Hf", 0.1055, 0.4724, 0.481], ["Hf", 0.2669, 0.8533, 0.9635], ["O", 0.8969, 0.1299, 0.7057], ["Hf", 0.7784, 0.3642, 0.1081], ["Hf", 0.6367, 0.118, 0.768], ["Hf", 0.8641, 0.0707, 0.1651], ["P", 0.7025, 0.5329, 0.3232], ["O", 0.0425, 0.9022, 0.4206], ["Hf", 0.9114, 0.1986, 0.556], ["N", 0.6012, 0.6154, 0.2784], ["O", 0.3661, 0.8221, 0.0921], ["P", 0.3877, 0.2658, 0.7378], ["Hf", 0.2859, 0.0414, 0.7767], ["Hf", 0.1603, 0.1007, 0.0683], ["Hf", 0.0046, 0.8472, 0.0742], ["O", 0.1388, 0.5502, 0.0703], ["O", 0.0586, 0.3138, 0.5596], ["O", 0.4736, 0.933, 0.5649], ["O", 0.444, 0.5022, 0.3821], ["O", 0.0486, 0.5087, 0.3308], ["O", 0.177, 0.6475, 0.7328], ["O", 0.1518, 0.2473, 0.9702], ["O", 0.2737, 0.0501, 0.601], ["O", 0.905, 0.6948, 0.0889], ["N", 0.221, 0.7924, 0.5627], ["O", 0.5814, 0.1462, 0.9412], ["O", 0.9615, 0.8789, 0.6602], ["O", 0.5629, 0.8428, 0.8587], ["O", 0.3436, 0.1614, 0.4302], ["Hf", 0.9289, 0.9807, 0.7868], ["O", 0.7068, 0.5012, 0.4488], ["O", 0.0478, 0.3244, 0.7998], ["O", 0.9922, 0.0758, 0.2899], ["O", 0.4852, 0.7049, 0.4424], ["O", 0.8773, 0.2314, 0.1145], ["O", 0.6645, 0.28, 0.7351], ["O", 0.6388, 0.0742, 0.5979], ["O", 0.5079, 0.0669, 0.1338], ["O", 0.7056, 0.4454, 0.9798], ["O", 0.2177, 0.4322, 0.8717], ["O", 0.3384, 0.883, 0.8047], ["O", 0.7138, 0.0347, 0.0619], ["O", 0.705, 0.8473, 0.3654], ["O", 0.1151, 0.7692, 0.9546], ["Hf", 0.3768, 0.832, 0.4803], ["Hf", 0.1076, 0.9263, 0.5896], ["O", 0.9026, 0.4761, 0.0917], ["O", 0.5491, 0.0811, 0.3881], ["O", 0.6686, 0.8022, 0.0945], ["N", 0.071, 0.0976, 0.499], ["Hf", 0.6138, 0.446, 0.8161], ["O", 0.9944, 0.5596, 0.8646], ["Hf", 0.4545, 0.7216, 0.8137], ["Hf", 0.4646, 0.0992, 0.5527], ["P", 0.9891, 0.0228, 0.4111], ["Hf", 0.7124, 0.8571, 0.9376], ["N", 0.4496, 0.1383, 0.7363], ["O", 0.85, 0.3524, 0.6212], ["O", 0.7483, 0.9947, 0.8165], ["O", 0.0982, 0.7398, 0.2083], ["Hf", 0.8409, 0.5752, 0.9452], ["O", 0.002, 0.5402, 0.595], ["O", 0.5997, 0.4843, 0.6542], ["P", 0.2483, 0.6723, 0.6275], ["Hf", 0.2657, 0.8042, 0.222], ["O", 0.1134, 0.0036, 0.759]]}, "structure_after_r2scan": {"lattice_angstrom": [[11.438, -0.1, 0.013], [-0.1, 11.658, 0.143], [0.013, 0.143, 11.855]], "sites_fractional": [["Hf", 0.7546, 0.7658, 0.225], ["O", 0.7961, 0.4989, 0.7894], ["O", 0.4472, 0.3571, 0.7996], ["Hf", 0.1986, 0.2124, 0.5454], ["O", 0.9037, 0.889, 0.9341], ["O", 0.2557, 0.1374, 0.1979], ["O", 0.5547, 0.2824, 0.4814], ["O", 0.7698, 0.2537, 0.447], ["O", 0.8187, 0.5981, 0.2775], ["O", 0.2386, 0.5769, 0.5393], ["O", 0.6417, 0.228, 0.1309], ["O", 0.7027, 0.4091, 0.2555], ["O", 0.4692, 0.2641, 0.278], ["O", 0.5353, 0.5861, 0.8492], ["P", 0.4813, 0.6232, 0.3427], ["Hf", 0.3924, 0.0822, 0.2778], ["P", 0.6058, 0.1157, 0.0669], ["O", 0.7596, 0.7084, 0.8921], ["Hf", 0.6859, 0.3704, 0.568], ["Hf", 0.017, 0.5823, 0.1817], ["N", 0.8619, 0.0362, 0.4765], ["Hf", 0.6439, 0.2294, 0.327], ["Hf", 0.1659, 0.5972, 0.9145], ["O", 0.2699, 0.0349, 0.9489], ["O", 0.2302, 0.3519, 0.4366], ["O", 0.3736, 0.2905, 0.6024], ["O", 0.0016, 0.0384, 0.0618], ["Hf", 0.4035, 0.3383, 0.41], ["N", 0.3392, 0.9159, 0.3362], ["O", 0.3836, 0.6908, 0.65], ["O", 0.3741, 0.6672, 0.2776], ["O", 0.8771, 0.89, 0.19], ["Hf", 0.6973, 0.9908, 0.4396], ["Hf", 0.9485, 0.4558, 0.7224], ["O", 0.7368, 0.0886, 0.2931], ["P", 0.1647, 0.3135, 0.8545], ["O", 0.3253, 0.6855, 0.9178], ["N", 0.2472, 0.2401, 0.7651], ["O", 0.1757, 0.9189, 0.1108], ["Hf", 0.1057, 0.4747, 0.4811], ["Hf", 0.2748, 0.8513, 0.9677], ["O", 0.8853, 0.13, 0.7057], ["Hf", 0.7746, 0.3607, 0.1021], ["Hf", 0.6381, 0.1196, 0.7674], ["Hf", 0.8646, 0.0695, 0.1692], ["P", 0.7083, 0.5304, 0.3183], ["O", 0.0405, 0.9066, 0.4271], ["Hf", 0.9079, 0.2002, 0.5576], ["N", 0.6063, 0.6162, 0.2776], ["O", 0.3717, 0.8169, 0.097], ["P", 0.3869, 0.2655, 0.7339], ["Hf", 0.2837, 0.0405, 0.7789], ["Hf", 0.1657, 0.0981, 0.0667], ["Hf", 0.0052, 0.8466, 0.073], ["O", 0.1371, 0.5491, 0.072], ["O", 0.0583, 0.3169, 0.5645], ["O", 0.4785, 0.9311, 0.5555], ["O", 0.4495, 0.5004, 0.3845], ["O", 0.0496, 0.5082, 0.3316], ["O", 0.1838, 0.6423, 0.7349], ["O", 0.1533, 0.2421, 0.9647], ["O", 0.2742, 0.0503, 0.6041], ["O", 0.9055, 0.6943, 0.0848], ["N", 0.2176, 0.7945, 0.5652], ["O", 0.5815, 0.1442, 0.943], ["O", 0.9581, 0.878, 0.6644], ["O", 0.5585, 0.8427, 0.8633], ["O", 0.3397, 0.1615, 0.4306], ["Hf", 0.9259, 0.9806, 0.7857], ["O", 0.7123, 0.4963, 0.4414], ["O", 0.0437, 0.3267, 0.8012], ["O", 0.9893, 0.0767, 0.2955], ["O", 0.4953, 0.7028, 0.443], ["O", 0.876, 0.2307, 0.1143], ["O", 0.6633, 0.2826, 0.7337], ["O", 0.6374, 0.0777, 0.6018], ["O", 0.5024, 0.065, 0.1353], ["O", 0.7064, 0.44, 0.9708], ["O", 0.2187, 0.4316, 0.8735], ["O", 0.3346, 0.8821, 0.8033], ["O", 0.7124, 0.0344, 0.0676], ["O", 0.7023, 0.8486, 0.3606], ["O", 0.1194, 0.7683, 0.9567], ["Hf", 0.38, 0.8249, 0.4801], ["Hf", 0.1054, 0.927, 0.5915], ["O", 0.898, 0.4779, 0.0906], ["O", 0.5474, 0.0823, 0.391], ["O", 0.6643, 0.8018, 0.0967], ["N", 0.0676, 0.1019, 0.5021], ["Hf", 0.6149, 0.4484, 0.8084], ["O", 0.9969, 0.5598, 0.8636], ["Hf", 0.4532, 0.723, 0.8093], ["Hf", 0.4613, 0.0993, 0.5541], ["P", 0.9859, 0.0262, 0.4163], ["Hf", 0.7102, 0.8564, 0.9418], ["N", 0.4488, 0.1389, 0.7368], ["O", 0.8496, 0.3541, 0.6224], ["O", 0.7443, 0.9929, 0.8214], ["O", 0.0975, 0.7369, 0.2086], ["Hf", 0.8417, 0.5757, 0.9433], ["O", 0.0035, 0.5438, 0.5931], ["O", 0.6051, 0.4867, 0.6476], ["P", 0.2482, 0.6736, 0.6273], ["Hf", 0.2674, 0.8028, 0.2237], ["O", 0.1084, 0.0095, 0.7578]]}, "run_times": ["r²SCAN and HSE06 on the channel in our DFT code, 2 runs (3 to 12 atoms): 8 to 30 s each on 16 vCPUs (AMD EPYC, Intel Xeon).", "melt, quench and vibrations of the glass with PET-MAD, 6 runs (105 atoms): 2,264 to 3,047 s each on 4 vCPUs (AMD EPYC).", "r²SCAN relaxation of the glass in our DFT code, 6 runs (105 atoms): 192 to 1,246 s each on 16 vCPUs (AMD EPYC, Intel Xeon).", "levels of the glass in our DFT code, once with HSE06 and twice with dielectric-dependent PBE0, 6 runs (105 atoms): 442 to 782 s each on 16 vCPUs (AMD EPYC).", "melt and quench of the film with PET-MAD, 16 runs (126 atoms): 1,918 to 2,614 s each on 4 vCPUs (AMD EPYC).", "relaxation of the sheet on the film with PET-MAD and D3, 16 runs (162 atoms): 394 to 1,033 s each on 4 vCPUs (AMD EPYC, Intel Xeon).", "r²SCAN+rVV10 relaxation of the stack in our DFT code, 16 runs (162 atoms): 95 to 273 s each on 16 vCPUs (AMD EPYC)."]}